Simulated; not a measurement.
{"formula": "Ca8P5Br", "space_group": "I-4", "property": "spin–orbit splittings at the band edges", "method": {"name": "r²SCAN with spin–orbit coupling", "program": "dft", "known_error": "In our tests on 11 semiconductors with no atom heavier than tellurium, r²SCAN's split-off energies were typically 5% under the measured ones (in Carrier and Wei, arXiv:cond-mat/0403409), while its gaps are usually too narrow, and its spin splittings have had only one test against measurement (Sakano et al., arXiv:1205.3005)."}, "notes": ["The bands, and so the gap, were made self-consistent with spin–orbit coupling, with no atom moved.", "Coordinates of k are in the reciprocal axes of the conventional cell.", "The remaining notes are on the crystal's structure and ground state.", "The gap in r²SCAN is typically 20 to 30% too narrow, by our tests."], "structure": {"cell": {"a": 8.803, "c": 8.749}, "sites": [["Ca", "8g", 0.0691, 0.3081, 0.9292], ["Ca", "8g", 0.0736, 0.1671, 0.3085], ["P", "2a", 0, 0, 0], ["P", "8g", 0.1341, 0.248, 0.6194], ["Br", "2c", 0, 0.5, 0.25]], "relaxed_in": "r²SCAN", "starting_structure": "a guess, made by putting other elements into another crystal's structure, and relaxing or resizing it with learned potentials"}, "values": {"r²SCAN_gap_without_the_coupling_eV": 2.03, "r²SCAN_gap_with_the_coupling_eV": 2.01, "valence_top_at": "Γ", "conduction_bottom_at": "near k = (0.42, 0.58, 0)", "valence_spin_splitting_meV": 0, "valence_spin_splitting_coefficient_α_eV_Å": "under 0.05", "conduction_spin_splitting_meV": 1, "conduction_spin_splitting_coefficient_α_eV_Å": "under 0.05"}, "ground_state": {"method": "r²SCAN", "program": "dft", "energy_above_hull_meV_per_atom": 0, "magnetic_order": "none"}, "notes_on_the_results": {"notes": ["Without the coupling, the valence edge at Γ has three levels within 158 meV. With it, the second pair of levels there lies 31 meV lower than the first, and the third 181 meV lower. The closest fit to one threefold level has a split-off energy of 54 meV. That doesn't count as a value, since unrelated levels can fit an energy so far under their spread by chance.", "Without the coupling, the conduction edge isn't a threefold level that lies clear of the other bands, so it gets no split-off energy.", "Spins at the valence edge: the band's two branches lie within 1 meV of each other. Near Γ they have no splitting that is linear in k, or one with a coefficient under 0.05 eV Å.", "Spins at the conduction edge: the band's two branches lie within 1 meV of each other. Near the zone-boundary point k = (0.5, 0.5, 0) they have no splitting that is linear in k, or one with a coefficient under 0.05 eV Å. The fit gives about 0.007, which is too small to be resolved here."]}, "run_times": {"this_property": ["r²SCAN+SOC single point with band energies (14 atoms, 3×3×3 k-mesh, with a search for the band edges over many further k-points): 54 s on 16 vCPUs (Intel Xeon)."]}}